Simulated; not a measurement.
{"material": "amorphous Si₂₀Te₈₀", "family": "selector and phase-change alloys", "design": {"base": "Te", "second": "Si", "second_percent": 20, "third": null, "third_percent": 0, "fourth": null, "fourth_percent": 0}, "nominal_atomic_percent": {"Si": 20.0, "Te": 80.0}, "method": "One cell of this glass, which learned potentials quenched from the melt and DFT then relaxed. One cell's values scatter about the glass's. The melts were cooled under a load, which was chosen to bring six trial glasses near their measured densities. So fast a quench leaves more disorder than a real glass has, and the composition may really crystallise or unmix. VASP then calculated the cells in r²SCAN+rVV10 at one k-point, without spin. A cell counts as relaxed if no force is over 0.15 eV/Å. A learned potential proposes how the ions follow a strain or a field, and directions in which it slides are pinned. That can leave one cell's modulus a fifth too high. The moduli are Voigt's averages, an upper bound. Neighbours are counted within 0.4 Å of the sum of their covalent radii but not across four-membered rings, and their means are over the atoms. The mean bond length averages each kind of bond's median. The formation energy is from the elements' crystals and molecules, whose runs had their own cutoff and k-meshes, with no correction. The electrons' responses are plain r²SCAN's. The spectrum is of independent electrons on a finer mesh, with the empty bands raised by HSE06's shift. Tauc's line is fitted where α is 100,000 to 400,000 per cm. The index is at 1550 nm, from that spectrum alone. The index leaves out the defects' absorption, below the Tauc gap or under 0.25 eV in r²SCAN. A nearly gapless cell's index can be a fifth from the others'.", "check_against_measurements": {"summary": "Against measurements on chalcogenide films and glasses, this method's mean error, and its root-mean-square error in a change, were: density 3% low and 4% (32 cases, and 1 with no value); Young's modulus 14% low and 20% (32 cases); index 7% high and 11% (18 cases); dielectric constant κ 4% high and 24% (8 cases, and 2 with no value); Tauc gap 22% low and 29% (27 cases). Over amorphous materials of all sorts, they were 1% high and 2% for 50 bond lengths, and 1% high and 13% for 53 coordination numbers. Between like materials the Tauc gap did no better than predicting no change. There were too few cases to judge dielectric constant κ. No formation energy or thermal conductivity was compared.", "properties": {"density": {"bar": "met", "least_change_taken_as_resolved": "10%"}, "Young's modulus": {"bar": "missed, with an error in a change of 20%, against a bar of 13% and 44% for predicting no change", "least_change_taken_as_resolved": "22%"}, "refractive index": {"bar": "missed, with an error in a change of 11%, against a bar of 3.5% and 22% for predicting no change", "least_change_taken_as_resolved": "13%"}, "mean bond length": {"bar": "missed, with an error in a change of 2.7% among films, against a bar of 2% and 22% for predicting no change", "least_change_taken_as_resolved": "4%"}, "mean coordination number": {"bar": "missed, with an error in a change of 13% (15% among films), against a bar of 10% and 69% for predicting no change", "least_change_taken_as_resolved": "17%"}}, "failed": {"Tauc gap, between like materials": "an error in a change of 29%, against a bar of 9% and 24% for predicting no change"}}, "atoms_in_the_cell": {"Si": 20, "Te": 80}, "density_g_per_cm3": 4.849, "youngs_modulus_gpa": 16.531, "mean_coordination": 2.54, "mean_bond_length_angstrom": 2.64, "formation_energy_ev_per_atom": 0.059, "bulk_modulus_gpa": 13.425, "shear_modulus_gpa": 6.384, "failures": [], "structure_from_the_learned_potential": {"cubic_cell_side_angstrom": 15.305, "positions_angstrom": {"Si": [[8.146, 7.368, 14.047], [8.726, 6.087, 4.223], [12.199, 11.061, 2.237], [0.312, 12.067, 7.366], [7.34, 0.617, 9.42], [14.302, 12.519, 13.414], [10.022, 8.365, 6.642], [14.089, 4.422, 13.036], [7.613, 13.622, 9.018], [4.157, 0.236, 0.125], [14.392, 3.566, 9.594], [4.893, 1.496, 3.228], [12.213, 11.172, 5.721], [15.301, 4.728, 0.708], [0.587, 10.282, 11.168], [4.602, 8.383, 0.014], [12.41, 2.527, 10.238], [7.621, 0.278, 5.879], [8.864, 3.609, 11.255], [14.927, 0.476, 8.628]], "Te": [[5.673, 7.348, 6.617], [1.947, 10.955, 5.805], [11.189, 11.08, 15.26], [6.364, 9.125, 13.652], [8.868, 0.824, 3.777], [2.516, 8.67, 11.535], [4.558, 14.714, 13.112], [10.638, 4.189, 9.549], [11.195, 14.401, 13.28], [14.437, 12.217, 2.178], [2.658, 4.521, 5.037], [2.969, 7.309, 5.347], [13.752, 14.729, 14.449], [8.353, 7.338, 8.283], [4.38, 9.095, 8.513], [2.938, 10.305, 15.129], [6.902, 4.811, 10.179], [4.301, 2.704, 15.136], [14.767, 1.506, 6.277], [13.386, 6.014, 14.89], [14.841, 6.074, 3.749], [2.366, 1.804, 3.249], [5.333, 7.896, 2.41], [9.485, 10.182, 11.352], [7.819, 13.155, 6.526], [8.6, 1.81, 7.61], [9.737, 7.427, 12.09], [3.619, 6.206, 14.579], [6.645, 4.862, 4.922], [5.754, 14.799, 1.934], [8.63, 11.855, 0.925], [14.42, 10.609, 15.129], [9.696, 13.13, 10.239], [1.728, 6.26, 1.73], [9.544, 4.178, 13.646], [7.305, 9.773, 9.549], [13.976, 9.125, 12.399], [13.627, 13.195, 6.283], [5.406, 12.299, 14.172], [11.961, 6.758, 6.4], [12.395, 2.561, 12.76], [4.836, 1.082, 9.564], [14.472, 5.696, 10.877], [4.091, 11.72, 7.729], [0.841, 7.527, 13.479], [1.332, 7.194, 7.629], [5.155, 10.492, 3.284], [10.013, 4.848, 5.985], [14.693, 10.28, 8.923], [11.388, 0.968, 5.096], [14.328, 3.556, 2.748], [9.52, 7.899, 0.867], [1.908, 14.356, 0.503], [10.652, 12.051, 3.945], [5.142, 0.876, 5.65], [5.75, 12.419, 10.191], [9.716, 0.392, 0.042], [9.687, 5.406, 1.996], [5.765, 3.64, 2.203], [14.484, 4.134, 7.141], [1.446, 14.01, 8.488], [12.576, 11.981, 11.718], [2.493, 10.758, 2.574], [1.926, 14.405, 3.265], [12.727, 0.185, 2.815], [8.134, 13.039, 13.81], [13.917, 9.406, 5.011], [10.815, 10.503, 7.698], [6.964, 5.164, 14.267], [0.807, 3.303, 14.102], [12.613, 8.612, 2.68], [12.501, 0.147, 9.4], [0.896, 1.957, 10.231], [2.856, 5.559, 9.203], [8.867, 8.62, 4.406], [3.803, 3.588, 7.338], [4.972, 3.231, 11.317], [11.625, 2.069, 1.112], [1.213, 12.51, 12.189], [8.448, 1.158, 11.616]]}}, "structure_relaxed_by_dft": {"cubic_cell_side_angstrom": 15.45, "positions_angstrom": {"Si": [[8.237, 7.336, 14.162], [8.844, 6.173, 4.176], [12.348, 11.143, 2.299], [0.334, 12.184, 7.428], [7.343, 0.6, 9.615], [14.392, 12.674, 13.53], [10.17, 8.436, 6.63], [14.178, 4.559, 13.025], [7.605, 13.759, 9.185], [4.109, 0.188, 0.158], [14.393, 3.636, 9.654], [4.791, 1.52, 3.306], [12.395, 11.207, 5.772], [0.062, 4.822, 0.514], [0.525, 10.491, 11.251], [4.762, 8.465, 15.318], [12.512, 2.512, 10.407], [7.558, 0.33, 6.044], [8.918, 3.547, 11.435], [15.068, 0.503, 8.69]], "Te": [[5.906, 7.196, 6.614], [2.018, 11.065, 5.912], [11.292, 11.43, 0.022], [6.561, 9.174, 13.665], [8.866, 0.844, 3.966], [2.462, 8.873, 11.567], [4.647, 14.723, 13.34], [10.663, 4.069, 9.664], [11.33, 14.591, 13.566], [14.561, 12.326, 2.203], [2.22, 4.575, 5.641], [3.041, 7.234, 5.393], [13.997, 14.928, 14.562], [8.424, 7.396, 8.234], [4.686, 8.968, 8.811], [3.195, 10.537, 15.156], [6.974, 4.834, 10.396], [4.11, 2.683, 15.348], [15.089, 1.547, 6.382], [13.527, 6.105, 14.926], [15.167, 5.845, 3.787], [2.276, 1.808, 3.355], [5.435, 7.917, 2.255], [9.499, 9.976, 11.346], [7.699, 13.338, 6.684], [8.564, 1.83, 7.785], [9.823, 7.33, 12.164], [3.667, 6.316, 14.6], [6.724, 4.937, 4.862], [5.665, 14.952, 2.019], [8.889, 12.513, 0.931], [14.569, 10.758, 15.27], [9.688, 13.177, 10.373], [1.824, 6.245, 1.621], [9.628, 4.098, 13.841], [7.51, 10.026, 9.267], [14.099, 9.286, 12.494], [13.796, 13.254, 6.28], [5.643, 12.351, 14.331], [12.067, 6.788, 6.335], [12.472, 2.662, 12.929], [4.85, 1.08, 9.768], [14.493, 5.83, 10.85], [4.03, 11.656, 8.002], [0.877, 7.72, 13.566], [2.061, 7.797, 7.982], [5.27, 10.477, 3.257], [10.025, 4.931, 6.012], [14.809, 10.452, 9.014], [11.367, 0.893, 5.232], [14.552, 3.492, 2.464], [9.61, 8.006, 0.781], [1.85, 14.464, 0.458], [10.806, 12.113, 4.037], [5.119, 1.022, 5.743], [5.804, 12.424, 10.344], [9.863, 0.394, 0.137], [9.965, 5.567, 2.002], [5.519, 3.717, 2.236], [13.874, 3.916, 7.181], [1.434, 14.17, 8.549], [12.602, 12.134, 11.889], [2.669, 10.836, 2.458], [1.755, 14.595, 3.223], [12.657, 0.094, 2.939], [8.55, 12.893, 13.626], [14.063, 9.427, 5.002], [10.952, 10.566, 7.74], [7.067, 5.147, 14.469], [0.822, 3.466, 13.977], [12.717, 8.672, 2.706], [12.676, 0.129, 9.537], [0.892, 2.148, 10.144], [3.171, 5.617, 9.523], [8.946, 8.711, 4.427], [4.091, 3.864, 7.54], [5.001, 3.263, 11.478], [11.79, 2.125, 1.254], [1.159, 12.7, 12.278], [8.401, 1.128, 11.835]]}}, "run_times": ["melt and quench on a learned NEP in LAMMPS, and an anneal on PET-MAD-S 1.6, 6 runs (100 atoms): 786 to 1,283 s each on 4 vCPUs (AMD EPYC).", "r²SCAN+rVV10 relaxation in VASP, 6 runs (100 atoms): 916 to 1,915 s each on 16 vCPUs (AMD EPYC, Intel Xeon).", "r²SCAN response to a field in VASP, 3 runs (100 atoms): 3,107 to 12,221 s each on 16 vCPUs (AMD EPYC, Intel Xeon).", "r²SCAN+rVV10 elastic constants in VASP, 6 runs (100 atoms): 829 to 1,764 s each on 16 vCPUs (AMD EPYC, Intel Xeon).", "HSE06 levels in VASP, 4 runs (100 atoms): 162 to 229 s each on 16 vCPUs (AMD EPYC, Intel Xeon).", "r²SCAN optical spectrum in VASP, 4 runs (100 atoms): 590 to 1,138 s each on 16 vCPUs (AMD EPYC, Intel Xeon).", "r²SCAN response to a field in VASP, with no result: 156 s on 16 vCPUs (AMD EPYC).", "r²SCAN+rVV10 force constants in VASP (100 atoms): 766 s on 16 vCPUs (AMD EPYC)."]}